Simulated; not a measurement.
{"fragment": "CO2", "formula": "CO2", "covered_by": "O*, 6 in the cell, or 5.5 a nm²", "face": "Ir(211)", "about": "Part of a network of reactions for the thermal atomic layer deposition of Ir on itself. The slab was cut from the crystal at rev-vdW-DF2's lattice (a = 3.859 Å), and is 8.5 Å thick, with its lowest 50% of atoms held. It has (111) terraces three atoms wide, between (100) steps. In rev-vdW-DF2's tests of this slab with Cl, CO and an adatom, a finer k-mesh than the energies' moved an energy of adsorption by up to 0.008 eV (0.4%), a wider cell (where the site was the same) by 0.009 eV (0.5%), and more held layers by 0.02 eV (1.2%), where the percentages are of those energies' mean size.", "method": "Plane-wave PAW DFT in our DFT code. rev-vdW-DF2 made the structures and vibrations, from starts that learned potentials proposed, and r²SCAN+rVV10, optB88-vdW and RPBE are single points on those structures. optB88-vdW is close kin to rev-vdW-DF2, so their agreement shows little. RPBE has no dispersion, so it binds large fragments too weakly, to the slab and to each other. A star marks what is adsorbed. Energies are electronic, with no zero-point energy unless they say so. PET-MAD ran with D3 dispersion. The slab is Ir72, with its lowest 36 atoms held, in a cell of 1.09 nm² by 25 Å, with a dipole correction. Its k-mesh is 2×2 shifted for structures and 3×3 shifted for energies, which are extrapolated from a Gaussian smearing of 0.2 eV. Each energy had a search for lower electronic states. rev-vdW-DF2's also tested for a magnet, and the other methods have spin only where it found one. In a bond or a structure the slab's atoms are marked (s) and the layer's (l), and z is from the slab's highest atom under the layer alone. Atoms count as bonded within 1.22 times the sum of their covalent radii plus 0.1 Å, and hollows of different stacking aren't told apart. Wavenumbers are with the slab held still, so by the reduced mass the stretch of a bond to one of its atoms is too low, by up to about half where that atom is much the lighter. The layer is held still too, so the stretch of a heavy atom's bond to one of its light atoms can be several times too low. The layer's copies are spectators, and whatever the equation names is added to them. Every structure has that same count, which stay whole on the slab but are arranged anew, and its energy is taken against the layer alone, as its own search arranged it, which needn't be the lowest way. What is added can squeeze the spectators into the rest of a small cell, which can cost more than on a wide face at this coverage. Only a metal atom that is added, bare or in a complex, may bond to spectators, and not if one of its ligands is their like. Any other bond to one counts as another species, and so as another step. Whether such a layer would form, or last at a process's temperature, isn't tested here.", "the_layer_alone_in_rev-vdW-DF2": {"copies_by_their_bonds": {"O to 2 Ir": 4, "O to 3 Ir": 2}}, "known_errors": ["Against 9 binding energies of H, O and small molecules on Ru, Rh and Ir, derived from measurements, the mean absolute error was 0.33 eV (29% of the mean size) in rev-vdW-DF2, 0.49 (43%) in r²SCAN+rVV10, 0.33 (29%) in optB88-vdW and 0.29 (25%) in RPBE. In rev-vdW-DF2, all of them were too strong. RPBE's error is mostly that of NH₃ and two alkanes, which it binds too weakly or not at all. In rev-vdW-DF2, 7 differences between them of over 0.2 eV (0.61 on average) were 25% off, and 100% had the right sign. So rev-vdW-DF2 missed our pass mark (0.2 eV and 25%, with differences under 50% off and 85% right in sign). Trends between faces are barely tested. No measured case had a halogen, a precursor or a large ligand, or was on Mo or a compound.", "That check is of clean faces. Among spectators only two values were checked, water's binding among O on Ru and CO's barrier to burning among O on Rh (with 0.44 of a layer, against the measured 0.5), and the mean absolute error was 0.18 eV (20% of the mean size) in rev-vdW-DF2, 0.33 (37%) in r²SCAN+rVV10, 0.18 (21%) in optB88-vdW and 0.27 (30%) in RPBE. These are too few for a pass.", "A lower arrangement may exist. A fragment that is no step's reactant has seldom had such a start.", "Of 161 random states and tops on covered faces, a search twice as long from another seed found one lower by over 0.1 eV for 29 (18%), by 1.12 eV at most, and only a higher one for 25. It found one for 1 of the 2 that had none.", "In 14 random cases with no spin in the narrower cells, VASP's r²SCAN+rVV10 gave the saddles' heights over their two ends within 0.008 eV of this program's on average (1.0% of their mean size), and 0.04 eV at worst."], "search": "The learned potential PET-MAD relaxed 68 starts, and then 48 changes to the lowest. Another learned potential relaxed the lowest again. DFT relaxed 5 of the proposed structures.", "reaction": "CO2(g) → CO2*", "its_energy_eV": {"covered": {"rev-vdW-DF2": -0.25, "r²SCAN+rVV10": -0.36, "optB88-vdW": -0.33, "RPBE": 0.13, "range": "0.49 eV, 183% of their mean size (0.11 eV without RPBE)", "signs": "differ, but only by RPBE's"}, "clean": {"rev-vdW-DF2": -0.62, "r²SCAN+rVV10": -0.79, "optB88-vdW": -0.61, "RPBE": -0.07}}, "rise_from_the_clean_face_eV": {"rev-vdW-DF2": 0.37, "r²SCAN+rVV10": 0.43, "optB88-vdW": 0.28, "RPBE": 0.19, "range": "0.24 eV, 76% of their mean size (0.15 eV without RPBE)", "signs": "agree"}, "in_rev-vdW-DF2": {"bonded": "it lies clear of the slab", "bonded_on_the_clean_face": "C to 1 Ir; O to 1 Ir", "bonds_to_the_slab_Å": "none, and the nearest contact is 3.33 Å", "own_bonds_Å": {"O1–C2": 1.17, "C2–O3": 1.17}, "bader_charge_e": -0.03, "bader_charges_e": {"O1": -1.1, "C2": 2.17, "O3": -1.1}, "work_function_eV": {"the_layer_alone": 6.39, "with_it": 6.3}, "wavenumbers_cm-1": "23 32 50 53 66 621 623 1315 2324", "to_the_nearest_spectators_Å": ["C2–O(l) 3.07", "O3–O(l) 4.24", "C2–O(l) 4.30"], "structure_Å": "O1 0.00 0.00 2.29; C2 0.60 -1.00 2.33; O3 1.22 -1.99 2.36; O(l) -1.86 -2.49 1.26; O(l) 2.35 -5.87 1.05; O(l) 4.24 1.03 1.25"}, "notes": ["CO2* is bound differently on the clean face (C to 1 Ir; O to 1 Ir), so the two faces' values are of unlike states."], "run_times": ["a search for a fragment's layers with the learned potential PET-MAD (94 atoms): 4,144 s on 16 vCPUs (AMD EPYC).", "anneals by molecular dynamics, and relaxations with a learned potential, and not DFT (78 atoms): 86 s on one shared H100.", "relaxations with a learned potential, and not DFT, 2 runs (78 to 81 atoms): 1 to 2 s each on one shared H100.", "rev-vdW-DF2 relaxation of a slab in our DFT code, 9 runs (78 to 81 atoms): 64 to 683 s each on 16 vCPUs (AMD EPYC, Intel Xeon).", "rev-vdW-DF2 single point on a slab in our DFT code, with a search for lower electronic states, 3 runs (78 to 81 atoms): 34 to 765 s each on 16 vCPUs (AMD EPYC, Intel Xeon).", "a search for a fragment's poses with the learned potential PET-MAD (75 atoms): 327 s on 16 vCPUs (AMD EPYC).", "a search for a fragment's poses among spectators with the learned potential PET-MAD (81 atoms): 393 s on 16 vCPUs (AMD EPYC).", "r²SCAN+rVV10 single point on a slab in our DFT code, with a search for lower electronic states, 2 runs (78 to 81 atoms): 156 to 190 s each on 16 vCPUs (AMD EPYC).", "optB88-vdW single point on a slab in our DFT code, with a search for lower electronic states, 2 runs (78 to 81 atoms): 65 to 130 s each on 16 vCPUs (AMD EPYC, Intel Xeon).", "RPBE single point on a slab in our DFT code, with a search for lower electronic states, 2 runs (78 to 81 atoms): 55 to 61 s each on 16 vCPUs (AMD EPYC, Intel Xeon).", "rev-vdW-DF2 force constants of an adsorbate by finite differences in our DFT code (81 atoms): 549 s on 16 vCPUs (AMD EPYC)."]}